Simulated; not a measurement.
{"formula": "CeIr3Si2", "space_group": "P6/mmm", "property": "plasma frequency and Fermi velocity", "method": {"name": "r²SCAN", "program": "The DFT code and BoltzTraP2 26.3.1", "known_error": "In our tests on 28 metals, its plasma frequencies missed the measured ones by 13% in the median and were mostly too high, most of all in the magnets Fe and FeSn, at 1.7 and 2.6 times the measured."}, "notes": ["These are the figures of the magnetic order that is given, and can change much with that order.", "Where Ce's 4f states lie at the Fermi level, their correlation can make the real velocity and plasma frequency far lower.", "The remaining notes are on the crystal's structure and ground state.", "A real form can lie above another if it is made at high pressure or temperature. DFT can also misrank two forms, as r²SCAN puts rutile above anatase, and hcp Co above bcc.", "r²SCAN leaves the 4f electron of trivalent Ce at the Fermi level, which can make an insulator a metal. A partly filled 4f shell has several states in r²SCAN, and a calculation can end in one that is up to 0.1 eV per atom above the lowest.", "r²SCAN can give a metal moments that are too large, or that the real one lacks, and can choose the wrong order."], "caution": "Some of these results are doubtful; see the notes after them.", "values": {"plasma_frequency_eV": null, "rms_fermi_velocity_1e5_m_per_s": null, "resistivity_times_mean_free_path_1e-16_ohm_m2": null}, "structure": {"cell": {"a": 5.596, "c": 3.664}, "sites": [["Ce", "1a", 0, 0, 0], ["Ir", "3g", 0.5, 0, 0.5], ["Si", "2c", "1/3", "2/3", 0]], "relaxed_in": "r²SCAN", "starting_structure": "a calculated one from the Materials Project"}, "ground_state": {"method": "r²SCAN", "program": "dft", "energy_above_hull_meV_per_atom": 63, "magnetic_order": "antiferromagnetic"}, "notes_on_the_results": {"notes": ["The sums over the Fermi surface are at 300 K, without spin–orbit coupling. The plasma frequency is Drude's, unscreened. All electrons are taken to have one mean free path λ, which isn't calculated. Correlations that make electrons heavier are left out. The figures below failed a check, so they are only a guide, and aren't given as values.", "The plasma frequency is 1.88 eV in the ab plane and 5.79 along c, with a root mean square of 3.68. The root-mean-square velocity is 3.68 × 10⁵ m/s. On their own k-mesh, these sums have 0.63 states per eV and atom at the Fermi level.", "The resistivity times λ is 43.5 × 10⁻¹⁶ Ω m² in the ab plane and 8.34 along c, with a harmonic mean of 18.1.", "These figures aren't quite converged: between the two densest k-meshes that were used, the lowest, the middle and the highest plasma frequency differ by 0.11, 0.11 and 0.40 eV, and their root mean square by 5%.", "These figures fail our check of the slopes at some points, where the interpolated ones are about 11% too shallow.", "The remaining notes are on the crystal's structure and ground state.", "Another structure of this formula, a measured one (COD 1008679) in space group Imma, lies 35 meV per atom below the crystal."]}, "run_times": {"this_property": ["r²SCAN single point with band energies, 45 runs (24 atoms, 576 k-points, spin-polarised): from 8.5 min (bands at 63 k-points) to 28 min (bands at 349 k-points) on 16 vCPUs (AMD EPYC), summing to 12 h.", "BoltzTraP2, band interpolation and Boltzmann transport, 5 runs (24 atoms): from 3 s (18 bands, 63 irreducible k-points) to 61 s (18 bands, 2,952 irreducible k-points) on 4 vCPUs (AMD EPYC), summing to 87 s.", "BoltzTraP2, band interpolation and Boltzmann transport (24 atoms, 18 bands, 8,011 irreducible k-points): 2.4 min on 32 vCPUs (AMD EPYC).", "Together these used 189 vCPU-hours."]}}